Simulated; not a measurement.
{"formula": "BiRuS", "space_group": "P2_1/c", "property": "band gap", "method": {"name": "HSE06, without phonons or spin–orbit coupling, but for the values that name the coupling", "program": "dft"}, "notes": ["HSE06's band edges were sought on its k-mesh, at points where the ground state's bands lie at or near their edges, and where its own levels pointed to a narrower gap. So a place that symmetry doesn't fix is usually taken from those bands, and is only rough.", "The change that spin–orbit coupling makes to the gap is from HSE06 made self-consistent with it.", "Coordinates of k are in the reciprocal axes of the conventional cell."], "structure": {"cell": {"a": 6.388, "b": 6.267, "c": 6.367, "beta": 111.98}, "sites": [["Bi", "4e", 0.1489, 0.1317, 0.3689], ["Ru", "4e", 0.3056, 0.52, 0.3053], ["S", "4e", 0.3571, 0.6352, 0.6742]], "relaxed_in": "r²SCAN", "starting_structure": "a guess, made by putting other elements into another crystal's structure, and relaxing or resizing it with learned potentials"}, "values": {"band_gap_eV": 1.02, "gap_type": "indirect, but nearly direct", "valence_top_at": "near k = (0.42, 0.47, −0.55)", "conduction_bottom_at": "near k = (0.6, 0.46, −0.4)", "least_direct_gap_eV": 1.04, "least_direct_gap_at": "near k = (0.4, 0.46, −0.57)", "band_gap_with_spin_orbit_eV": 0.84, "gap_type_with_spin_orbit": "direct, or nearly so", "least_direct_gap_with_spin_orbit_eV": 0.84}, "ground_state": {"method": "r²SCAN", "program": "dft", "energy_above_hull_meV_per_atom": 0, "band_gap_eV": 0.48, "band_gap_with_spin_orbit_eV": 0.47, "magnetic_order": "none"}, "notes_on_the_results": {"notes": ["At their nearest, the two edges' k-points lie 0.07 Å⁻¹ apart.", "The coupling changes the ground state's gap, and its direct gaps on average, by so little that the bands are taken not to be inverted by it."], "on_the_method": {"known_error": "In our tests on 13 compounds of Ru, Rh or Os without moments, to which it gave under 2.3 eV, HSE06's gap was always wider than the measured one, by 0.35 eV on average."}}, "run_times": {"this_property": ["HSE06 single point with band energies, 3 runs (12 atoms): from 29 s (3×3×3 k-mesh, bands at 12 k-points) to 47 s (72 k-points, bands at 9 k-points) on 16 vCPUs (AMD EPYC), summing to 1.9 min.", "HSE06+SOC single point with band energies (12 atoms, 40 k-points, bands at 4 k-points): 2.5 min on 32 vCPUs (AMD EPYC).", "Together these used 1.8 vCPU-hours."]}}